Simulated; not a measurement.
{"material": "Nb₃Pt on O-terminated diamond(111)", "family": "contacts to diamond", "design": {"semiconductor": "diamond", "face": "(111)", "contact": "Nb3Pt", "termination": "O"}, "name": "Nb₃Pt on O-terminated diamond(111)", "semiconductor": "diamond", "semiconductor_face": "(111)", "contact": "Nb3Pt", "contact_structure": "relaxed from COD 1538015", "contact_space_group": "Pm-3n", "spin": "none, so any magnetic order is left out", "terminating_element": "O", "segregated_element": null, "method": "Periodic cells of alternating semiconductor and contact, each with two interfaces and its own orientation of the contact, which takes the strain. The learned potential PET-MAD chose each cell's endings and arrangement. Our DFT code then relaxed all but the semiconductor's middle in r²SCAN (PAW, 480 eV). A barrier joins r²SCAN's Fermi level to the bulk's HSE06 band edges through the electrostatic potential in that middle, with spin–orbit coupling in the valence edge. It and the interface energy are means of the cell's two interfaces. The interface energy is against the bulk semiconductor and the strained contact, whose strain energy is the learned potential's, at the chemical potentials given, which are in the middle of any range that is left free, and against the pure element for any added atoms. That with no reservoir has each cell at the potentials that favour it least, of those that the two crystals allow. A relaxation has settled once its forces are under 0.12 eV/Å and the next step promises under 0.03 eV, or once they are under 0.35 eV/Å and two steps have gained under 0.03 eV.", "check_against_measurements": {"summary": "This method failed its comparison with measurements on such contacts. Against published hole barriers of 38 contacts on bare or terminated diamond, it was 0.62 eV off (root mean square), and 0.31 eV too high on average. The difference between two contacts or terminations was 0.66 eV off, which ties with the 0.67 eV of predicting none. Compounds and interface energies are unchecked. That comparison came before terminated faces were made to keep their order, and a rerun of most of those cases was no better. The calculated gap is 5.30 eV, against a measured 5.47 (as quoted by Baumann and Nemanich, Journal of Applied Physics 83, 2072, 1998). So these values are this method's, and aren't known to be a real contact's.", "properties": {}}, "notes": ["the interface energy includes the added atoms' binding, against their own gas or crystal, so it can be negative", "every interface is clean and at 0 K; the search lets the outer 3 to 4 Å of each crystal mix, which for a reactive metal can take up most or all of the contact, as that may be only 11 Å thick", "the search is short and can miss the lowest arrangement, and the barriers have no image lowering or band bending", "the k-mesh is shifted to leave out the zone's centre, so states at a band's very edge aren't sampled; a negative barrier means that the Fermi level lies in the band, and its size is rough", "VASP supplied the band edges' small steps from the k-mesh to the true extrema, and the spin–orbit shift", "each face has one terminating atom for each of its outer atoms, and the search favoured arrangements that keep that layer on it under the contact"], "electron_barrier_eV": 3.4, "hole_barrier_eV": 1.9, "hse06_band_gap_eV": 5.3, "interface_energy_J_per_m2": -4.03, "interface_energy_with_no_reservoir_J_per_m2": -3.94, "values_are": "means over the cells", "cells_without_a_result": 0, "barrier_standard_error_eV": 0.37, "barrier_standard_error_is": "from the 0.52 eV by which such a contact's cells usually scatter", "chemical_potentials_against_the_elements_eV": {"C": 0.0, "Nb": -0.3, "Pt": -0.91}, "cells": [{"contact_face": "(111)", "contact_strains_percent": [3.3, 3.3], "area_angstrom2": 49.4, "formula": "C198Nb29O18Pt9", "electron_barrier_eV": 3.37, "hole_barrier_eV": 1.93, "interface_energy_J_per_m2": -4.01, "k_mesh": [4, 4, 1], "largest_force_eV_per_angstrom": 0.34, "relaxation_settled": true, "thickest_mixed_layer_angstrom": 0.0, "contact_atoms": 38, "contact_atoms_over_3.6_angstrom_from_the_semiconductors": 27, "structure_from_the_learned_potential": {"lattice_angstrom": [[7.553, 0.0, 0.0], [-3.777, 6.541, 0.0], [4.901, -2.282, 38.712]], "species": ["Nb", "Nb", "Nb", "Pt", "Pt", "Nb", "Nb", "Nb", "Nb", "Nb", "O", "O", "O", "O", "O", "O", "O", "O", "O", "C", "C", "C", "C", "C", "C", "C", "C", "C", "C", "C", "C", "C", "C", "C", "C", "C", "C", "C", "C", "C", "C", "C", "C", "C", "C", "C", "C", "C", "C", "C", "C", "C", "C", "C", "C", "C", "C", "C", "C", "C", "C", "C", "C", "C", "C", "C", "C", "C", "C", "C", "C", "C", "C", "C", "C", "C", "C", "C", "C", "C", "C", "C", "C", "C", "C", "C", "C", "C", "C", "C", "C", "C", "C", "C", "C", "C", "C", "C", "C", "C", "C", "C", "C", "C", "C", "C", "C", "C", "C", "C", "C", "C", "C", "C", "C", "C", "C", "C", "C", "C", "C", "C", "C", "C", "C", "C", "C", "C", "C", "C", "C", "C", "C", "C", "C", "C", "C", "C", "C", "C", "C", "C", "C", "C", "C", "C", "C", "C", "C", "C", "C", "C", "C", "C", "C", "C", "C", "C", "C", "C", "C", "C", "C", "C", "C", "C", "C", "C", "C", "C", "C", "C", "C", "C", "C", "C", "C", "C", "C", "C", "C", "C", "C", "C", "C", "C", "C", "C", "C", "C", "C", "C", "C", "C", "C", "C", "C", "C", "C", "C", "C", "C", "C", "C", "C", "C", "C", "C", "C", "C", "C", "C", "C", "C", "C", "C", "C", "O", "O", "O", "O", "O", "O", "O", "O", "O", "Nb", "Nb", "Nb", "Nb", "Nb", "Nb", "Pt", "Pt", "Nb", "Nb", "Nb", "Pt", "Nb", "Nb", "Nb", "Pt", "Nb", "Nb", "Nb", "Pt", "Nb", "Nb", "Nb", "Pt", "Nb", "Nb", "Nb", "Pt"], "cartesian_positions_angstrom": [[0.673, 4.177, -15.858], [4.828, 1.625, -15.802], [-2.951, 6.288, -15.583], [3.388, 4.019, -14.976], [-0.266, 1.918, -14.948], [2.589, 1.358, -13.44], [-1.201, 5.148, -13.421], [1.197, 3.603, -13.28], [5.211, 2.759, -13.262], [2.508, 6.176, -13.236], [-2.513, 4.35, -11.968], [2.522, 4.417, -11.957], [-1.265, 6.531, -11.931], [3.764, 2.188, -11.955], [1.282, 2.136, -11.929], [-0.024, 4.378, -11.897], [5.003, 0.007, -11.904], [-3.761, 6.531, -11.914], [-1.21, 2.144, -11.876], [-2.506, 4.356, -10.551], [2.518, 4.378, -10.549], [-1.259, 6.539, -10.528], [1.27, 2.169, -10.526], [5.031, 0.0, -10.518], [3.774, 2.178, -10.537], [-0.004, 4.363, -10.503], [-3.769, 6.536, -10.526], [6.301, 2.177, -10.505], [2.521, 2.915, -10.024], [5.034, 2.904, -10.015], [-1.259, 5.09, -10.017], [1.264, 0.72, -10.005], [3.782, 5.082, -10.016], [3.777, 0.726, -10.01], [6.296, 0.722, -9.994], [1.262, 5.088, -9.997], [0.008, 2.903, -10.004], [6.3, 0.719, -8.463], [1.259, 0.722, -8.466], [5.032, 2.911, -8.47], [2.525, 2.908, -8.472], [-1.258, 5.087, -8.477], [1.261, 5.084, -8.459], [3.777, 5.084, -8.468], [3.773, 0.728, -8.465], [0.006, 2.904, -8.465], [-2.515, 5.809, -7.958], [5.039, 1.453, -7.962], [2.519, 5.812, -7.942], [-0.0, 5.813, -7.952], [1.265, 3.627, -7.956], [3.778, 3.634, -7.957], [-1.257, 3.634, -7.961], [0.004, 1.451, -7.952], [2.515, 1.453, -7.956], [-2.519, 5.812, -6.418], [5.034, 1.454, -6.423], [2.52, 5.808, -6.405], [-0.004, 5.814, -6.412], [1.265, 3.634, -6.418], [0.003, 1.449, -6.416], [3.779, 3.638, -6.417], [2.522, 1.454, -6.416], [-1.255, 3.632, -6.42], [1.26, 6.542, -5.906], [0.005, 4.356, -5.902], [5.04, 4.358, -5.903], [6.296, 2.177, -5.906], [2.514, -0.0, -5.898], [-3.776, 6.538, -5.896], [2.521, 4.355, -5.9], [3.781, 2.184, -5.906], [1.26, 2.18, -5.907], [1.26, 6.535, -4.364], [-0.006, 4.36, -4.362], [-2.513, 4.358, -4.363], [7.556, 0.0, -4.356], [-1.256, 2.178, -4.366], [2.518, 0.007, -4.358], [2.522, 4.357, -4.364], [3.783, 2.181, -4.365], [1.262, 2.182, -4.366], [5.043, 2.906, -3.848], [3.78, 5.085, -3.851], [6.293, 0.724, -3.853], [0.002, 2.906, -3.85], [-1.26, 5.094, -3.85], [1.259, 0.731, -3.848], [2.523, 2.904, -3.849], [1.26, 5.08, -3.852], [3.782, 0.726, -3.851], [5.036, 2.907, -2.313], [3.777, 5.088, -2.313], [6.294, 0.727, -2.313], [0.0, 2.907, -2.313], [-1.259, 5.088, -2.313], [1.259, 0.727, -2.313], [2.518, 2.907, -2.313], [1.259, 5.088, -2.313], [3.777, 0.727, -2.313], [-1.259, 3.634, -1.799], [-2.518, 5.814, -1.799], [0.0, 1.454, -1.799], [1.259, 3.634, -1.799], [0.0, 5.814, -1.799], [2.518, 1.454, -1.799], [3.777, 3.634, -1.799], [2.518, 5.814, -1.799], [5.036, 1.454, -1.799], [-1.259, 3.634, -0.257], [-2.518, 5.814, -0.257], [0.0, 1.454, -0.257], [1.259, 3.634, -0.257], [0.0, 5.814, -0.257], [2.518, 1.454, -0.257], [3.777, 3.634, -0.257], [2.518, 5.814, -0.257], [5.036, 1.454, -0.257], [0.0, 4.361, 0.257], [-1.259, 6.541, 0.257], [1.259, 2.18, 0.257], [2.518, 4.361, 0.257], [1.259, 6.541, 0.257], [3.777, 2.18, 0.257], [5.036, 4.361, 0.257], [0.0, 0.0, 0.257], [-1.259, 2.18, 0.257], [0.0, 4.361, 1.799], [-1.259, 6.541, 1.799], [1.259, 2.18, 1.799], [2.518, 4.361, 1.799], [1.259, 6.541, 1.799], [3.777, 2.18, 1.799], [5.036, 4.361, 1.799], [0.0, 0.0, 1.799], [-1.259, 2.18, 1.799], [1.259, 5.088, 2.313], [3.777, 0.727, 2.313], [2.518, 2.907, 2.313], [3.777, 5.088, 2.313], [6.294, 0.727, 2.313], [5.036, 2.907, 2.313], [-1.259, 5.088, 2.313], [1.259, 0.727, 2.313], [0.0, 2.907, 2.313], [1.261, 5.088, 3.852], [3.774, 0.727, 3.849], [2.516, 2.909, 3.848], [3.775, 5.088, 3.852], [6.291, 0.731, 3.849], [5.035, 2.908, 3.851], [-1.262, 5.093, 3.852], [1.258, 0.725, 3.851], [-0.003, 2.909, 3.848], [5.032, 1.454, 4.367], [-2.521, 5.816, 4.37], [1.256, 3.632, 4.362], [-0.001, 1.455, 4.363], [2.516, 1.456, 4.367], [0.001, 5.815, 4.367], [3.775, 3.633, 4.365], [-1.259, 3.638, 4.364], [2.519, 5.819, 4.369], [1.257, 3.634, 5.9], [-0.004, 1.455, 5.905], [2.518, 1.456, 5.906], [-0.003, 5.818, 5.906], [5.034, 1.452, 5.906], [3.773, 3.635, 5.908], [-2.518, 5.814, 5.909], [-1.259, 3.634, 5.904], [2.516, 5.817, 5.91], [5.034, 4.358, 6.422], [0.001, 4.363, 6.414], [1.258, 2.181, 6.415], [3.776, 6.543, 6.422], [2.518, 0.005, 6.422], [2.514, 4.362, 6.423], [3.776, 2.18, 6.423], [5.032, -0.0, 6.422], [-1.264, 2.182, 6.424], [-0.003, 4.361, 7.949], [-2.518, 4.36, 7.959], [1.259, 2.181, 7.95], [2.516, 0.008, 7.96], [7.546, 0.001, 7.963], [2.514, 4.361, 7.963], [3.771, 2.177, 7.964], [1.259, 6.544, 7.965], [-1.265, 2.18, 7.962], [-1.257, 5.098, 8.463], [0.002, 2.907, 8.459], [3.778, 5.086, 8.472], [1.253, 0.73, 8.465], [1.253, 5.086, 8.471], [2.512, 2.905, 8.476], [5.025, 2.896, 8.477], [6.287, 0.733, 8.488], [3.782, 0.729, 8.488], [-1.259, 5.1, 9.992], [-0.006, 2.914, 9.99], [3.779, 5.086, 10.01], [1.257, 0.73, 10.002], [1.257, 5.087, 10.014], [2.511, 2.9, 10.022], [5.023, 2.903, 10.019], [6.287, 0.733, 10.04], [3.782, 0.728, 10.049], [-1.276, 3.649, 10.481], [2.52, 5.808, 10.519], [-2.512, 5.822, 10.52], [3.767, 3.632, 10.538], [1.251, 3.632, 10.522], [-0.0, 1.467, 10.516], [0.006, 5.812, 10.544], [2.513, 1.437, 10.544], [5.036, 1.46, 10.626], [-1.321, 3.704, 11.831], [3.74, 3.625, 11.911], [2.529, 5.784, 11.911], [-2.483, 5.818, 11.924], [0.018, 1.503, 11.911], [0.035, 5.791, 11.946], [2.496, 1.394, 11.952], [1.229, 3.622, 11.957], [5.042, 1.465, 12.04], [3.773, 6.574, 13.262], [-0.369, 3.084, 13.29], [2.655, 2.826, 13.313], [1.31, 5.176, 13.47], [-1.126, 6.445, 13.486], [5.245, 1.373, 14.049], [4.703, 4.196, 14.216], [0.747, 1.63, 15.3], [3.553, 2.209, 15.96], [-1.014, 4.096, 15.956], [3.282, 5.593, 15.957], [0.648, 6.166, 16.395], [6.375, 1.8, 17.281], [1.661, 3.401, 17.236], [1.61, 0.11, 17.3], [4.488, 3.955, 18.015], [2.548, 6.155, 18.687], [-0.221, 4.514, 18.716], [3.53, 1.203, 18.709], [0.699, 1.745, 19.417], [2.576, 3.856, 20.126], [-2.181, 5.638, 20.168], [5.484, 2.367, 20.175], [0.738, 6.165, 20.872], [2.593, 1.616, 21.575], [7.195, 0.199, 21.623], [-0.038, 3.503, 21.527], [4.337, 4.028, 22.224]]}, "structure_relaxed_in_r2scan": {"lattice_angstrom": [[7.553, 0.0, 0.0], [-3.777, 6.541, 0.0], [4.87, -2.263, 38.699]], "species": ["Nb", "Nb", "Nb", "Pt", "Pt", "Nb", "Nb", "Nb", "Nb", "Nb", "O", "O", "O", "O", "O", "O", "O", "O", "O", "C", "C", "C", "C", "C", "C", "C", "C", "C", "C", "C", "C", "C", "C", "C", "C", "C", "C", "C", "C", "C", "C", "C", "C", "C", "C", "C", "C", "C", "C", "C", "C", "C", "C", "C", "C", "C", "C", "C", "C", "C", "C", "C", "C", "C", "C", "C", "C", "C", "C", "C", "C", "C", "C", "C", "C", "C", "C", "C", "C", "C", "C", "C", "C", "C", "C", "C", "C", "C", "C", "C", "C", "C", "C", "C", "C", "C", "C", "C", "C", "C", "C", "C", "C", "C", "C", "C", "C", "C", "C", "C", "C", "C", "C", "C", "C", "C", "C", "C", "C", "C", "C", "C", "C", "C", "C", "C", "C", "C", "C", "C", "C", "C", "C", "C", "C", "C", "C", "C", "C", "C", "C", "C", "C", "C", "C", "C", "C", "C", "C", "C", "C", "C", "C", "C", "C", "C", "C", "C", "C", "C", "C", "C", "C", "C", "C", "C", "C", "C", "C", "C", "C", "C", "C", "C", "C", "C", "C", "C", "C", "C", "C", "C", "C", "C", "C", "C", "C", "C", "C", "C", "C", "C", "C", "C", "C", "C", "C", "C", "C", "C", "C", "C", "C", "C", "C", "C", "C", "C", "C", "C", "C", "C", "C", "C", "C", "C", "C", "O", "O", "O", "O", "O", "O", "O", "O", "O", "Nb", "Nb", "Nb", "Nb", "Nb", "Nb", "Pt", "Pt", "Nb", "Nb", "Nb", "Pt", "Nb", "Nb", "Nb", "Pt", "Nb", "Nb", "Nb", "Pt", "Nb", "Nb", "Nb", "Pt", "Nb", "Nb", "Nb", "Pt"], "cartesian_positions_angstrom": [[0.674, 4.122, -15.833], [4.809, 1.606, -15.78], [-2.996, 6.337, -15.616], [3.38, 4.022, -15.011], [-0.324, 1.927, -14.918], [2.532, 1.298, -13.481], [-1.244, 5.153, -13.462], [1.195, 3.624, -13.302], [5.125, 2.743, -13.272], [2.522, 6.197, -13.228], [-2.516, 4.349, -11.973], [2.529, 4.427, -11.966], [-1.248, 6.518, -11.937], [3.749, 2.173, -11.95], [1.273, 2.136, -11.946], [-0.018, 4.374, -11.917], [5.002, 0.011, -11.901], [-3.748, 6.56, -11.909], [-1.227, 2.14, -11.9], [-2.512, 4.352, -10.564], [2.515, 4.381, -10.56], [-1.261, 6.531, -10.54], [1.27, 2.172, -10.554], [5.031, 0.0, -10.52], [3.766, 2.18, -10.548], [-0.009, 4.36, -10.529], [-3.775, 6.538, -10.531], [6.295, 2.178, -10.53], [2.516, 2.918, -10.039], [5.03, 2.903, -10.029], [-1.265, 5.083, -10.028], [1.26, 0.724, -10.025], [3.778, 5.085, -10.033], [3.772, 0.729, -10.027], [6.293, 0.726, -10.011], [1.255, 5.087, -10.018], [0.007, 2.903, -10.028], [6.294, 0.725, -8.476], [1.26, 0.728, -8.482], [5.033, 2.903, -8.483], [2.515, 2.914, -8.484], [-1.265, 5.086, -8.484], [1.258, 5.094, -8.478], [3.781, 5.086, -8.485], [3.775, 0.726, -8.485], [0.007, 2.902, -8.485], [-2.518, 5.817, -7.962], [5.034, 1.448, -7.964], [2.52, 5.813, -7.96], [-0.005, 5.814, -7.964], [1.257, 3.64, -7.964], [3.777, 3.635, -7.97], [-1.257, 3.63, -7.976], [-0.0, 1.451, -7.964], [2.52, 1.454, -7.972], [-2.52, 5.814, -6.419], [5.034, 1.453, -6.422], [2.519, 5.813, -6.422], [-0.0, 5.816, -6.424], [1.261, 3.633, -6.42], [-0.0, 1.454, -6.426], [3.776, 3.636, -6.426], [2.518, 1.456, -6.43], [-1.26, 3.633, -6.43], [1.259, 6.54, -5.906], [0.001, 4.361, -5.913], [5.037, 4.358, -5.912], [6.294, 2.181, -5.913], [2.518, 0.003, -5.912], [-3.778, 6.543, -5.91], [2.518, 4.361, -5.907], [3.775, 2.183, -5.911], [1.259, 2.177, -5.909], [1.258, 6.543, -4.363], [0.001, 4.36, -4.371], [-2.518, 4.358, -4.37], [7.554, -0.0, -4.369], [-1.26, 2.183, -4.37], [2.519, -0.005, -4.369], [2.518, 4.363, -4.367], [3.776, 2.183, -4.37], [1.256, 2.177, -4.367], [5.035, 2.908, -3.854], [3.778, 5.087, -3.856], [6.296, 0.73, -3.855], [-0.001, 2.908, -3.854], [-1.259, 5.083, -3.854], [1.26, 0.723, -3.855], [2.515, 2.908, -3.856], [1.259, 5.087, -3.855], [3.773, 0.73, -3.855], [5.036, 2.907, -2.313], [3.777, 5.088, -2.313], [6.294, 0.727, -2.313], [0.0, 2.907, -2.313], [-1.259, 5.088, -2.313], [1.259, 0.727, -2.313], [2.518, 2.907, -2.313], [1.259, 5.088, -2.313], [3.777, 0.727, -2.313], [-1.259, 3.634, -1.799], [-2.518, 5.814, -1.799], [0.0, 1.454, -1.799], [1.259, 3.634, -1.799], [0.0, 5.814, -1.799], [2.518, 1.454, -1.799], [3.777, 3.634, -1.799], [2.518, 5.814, -1.799], [5.036, 1.454, -1.799], [-1.259, 3.634, -0.257], [-2.518, 5.814, -0.257], [0.0, 1.454, -0.257], [1.259, 3.634, -0.257], [0.0, 5.814, -0.257], [2.518, 1.454, -0.257], [3.777, 3.634, -0.257], [2.518, 5.814, -0.257], [5.036, 1.454, -0.257], [0.0, 4.361, 0.257], [-1.259, 6.541, 0.257], [1.259, 2.18, 0.257], [2.518, 4.361, 0.257], [1.259, 6.541, 0.257], [3.777, 2.18, 0.257], [5.036, 4.361, 0.257], [0.0, 0.0, 0.257], [-1.259, 2.18, 0.257], [0.0, 4.361, 1.799], [-1.259, 6.541, 1.799], [1.259, 2.18, 1.799], [2.518, 4.361, 1.799], [1.259, 6.541, 1.799], [3.777, 2.18, 1.799], [5.036, 4.361, 1.799], [0.0, 0.0, 1.799], [-1.259, 2.18, 1.799], [1.259, 5.088, 2.313], [3.777, 0.727, 2.313], [2.518, 2.907, 2.313], [3.777, 5.088, 2.313], [6.294, 0.727, 2.313], [5.036, 2.907, 2.313], [-1.259, 5.088, 2.313], [1.259, 0.727, 2.313], [0.0, 2.907, 2.313], [1.257, 5.085, 3.855], [3.782, 0.729, 3.852], [2.518, 2.908, 3.853], [3.777, 5.088, 3.856], [6.296, 0.723, 3.853], [5.033, 2.905, 3.854], [-1.256, 5.081, 3.856], [1.256, 0.729, 3.855], [0.006, 2.908, 3.853], [5.04, 1.452, 4.372], [-2.514, 5.814, 4.364], [1.262, 3.632, 4.371], [-0.004, 1.455, 4.371], [2.52, 1.452, 4.362], [0.0, 5.817, 4.366], [3.776, 3.633, 4.37], [-1.258, 3.625, 4.367], [2.516, 5.811, 4.37], [1.26, 3.632, 5.909], [0.004, 1.453, 5.913], [2.52, 1.453, 5.901], [0.001, 5.816, 5.907], [5.034, 1.451, 5.912], [3.778, 3.632, 5.912], [-2.515, 5.814, 5.906], [-1.256, 3.635, 5.907], [2.52, 5.812, 5.912], [5.038, 4.36, 6.422], [0.004, 4.362, 6.423], [1.265, 2.18, 6.422], [3.779, 6.539, 6.424], [2.521, 0.002, 6.42], [2.518, 4.357, 6.427], [3.774, 2.177, 6.427], [5.037, -0.003, 6.428], [-1.259, 2.179, 6.419], [0.007, 4.366, 7.961], [-2.519, 4.358, 7.962], [1.256, 2.18, 7.96], [2.525, -0.002, 7.96], [7.558, 0.003, 7.966], [2.523, 4.351, 7.971], [3.782, 2.178, 7.969], [1.258, 6.541, 7.972], [-1.257, 2.173, 7.96], [-1.256, 5.091, 8.468], [-0.001, 2.91, 8.469], [3.781, 5.089, 8.48], [1.267, 0.726, 8.474], [1.268, 5.086, 8.482], [2.517, 2.893, 8.483], [5.039, 2.896, 8.482], [6.291, 0.724, 8.489], [3.783, 0.729, 8.494], [-1.254, 5.095, 9.998], [-0.0, 2.908, 10.002], [3.784, 5.08, 10.021], [1.266, 0.726, 10.012], [1.269, 5.082, 10.029], [2.522, 2.898, 10.032], [5.031, 2.896, 10.023], [6.292, 0.73, 10.043], [3.79, 0.722, 10.055], [-1.273, 3.645, 10.484], [2.53, 5.809, 10.535], [-2.507, 5.816, 10.528], [3.778, 3.626, 10.547], [1.26, 3.625, 10.527], [0.005, 1.462, 10.517], [0.013, 5.803, 10.547], [2.523, 1.436, 10.545], [5.041, 1.454, 10.631], [-1.333, 3.7, 11.83], [3.752, 3.624, 11.916], [2.544, 5.786, 11.925], [-2.479, 5.819, 11.919], [0.016, 1.514, 11.902], [0.05, 5.775, 11.944], [2.51, 1.388, 11.947], [1.241, 3.61, 11.964], [5.041, 1.457, 12.035], [3.812, 6.61, 13.277], [-0.355, 3.099, 13.292], [2.666, 2.799, 13.31], [1.32, 5.169, 13.488], [-1.085, 6.392, 13.503], [5.299, 1.331, 14.044], [4.729, 4.213, 14.206], [0.754, 1.673, 15.3], [3.534, 2.212, 15.926], [-0.984, 4.143, 15.922], [3.304, 5.541, 15.972], [0.676, 6.207, 16.353], [6.352, 1.782, 17.252], [1.65, 3.431, 17.284], [1.623, 0.096, 17.271], [4.496, 3.936, 17.995], [2.53, 6.129, 18.674], [-0.296, 4.529, 18.675], [3.504, 1.2, 18.68], [0.686, 1.762, 19.41], [2.61, 3.836, 20.121], [-2.243, 5.65, 20.13], [5.462, 2.372, 20.177], [0.718, 6.155, 20.856], [2.628, 1.614, 21.614], [7.187, 0.193, 21.591], [-0.078, 3.537, 21.481], [4.296, 4.02, 22.304]]}}, {"contact_face": "(111)", "contact_strains_percent": [3.3, 3.3], "area_angstrom2": 49.4, "formula": "C180Nb29O18Pt9", "electron_barrier_eV": 3.43, "hole_barrier_eV": 1.86, "interface_energy_J_per_m2": -4.06, "k_mesh": [4, 4, 1], "largest_force_eV_per_angstrom": 0.141, "relaxation_settled": true, "thickest_mixed_layer_angstrom": 0.0, "contact_atoms": 38, "contact_atoms_over_3.6_angstrom_from_the_semiconductors": 27, "structure_from_the_learned_potential": {"lattice_angstrom": [[7.553, 0.0, 0.0], [-3.777, 6.541, 0.0], [-0.191, 1.925, 36.652]], "species": ["Nb", "Nb", "Nb", "Pt", "Pt", "Nb", "Nb", "Nb", "Nb", "Nb", "Nb", "O", "O", "O", "O", "O", "O", "O", "O", "O", "C", "C", "C", "C", "C", "C", "C", "C", "C", "C", "C", "C", "C", "C", "C", "C", "C", "C", "C", "C", "C", "C", "C", "C", "C", "C", "C", "C", "C", "C", "C", "C", "C", "C", "C", "C", "C", "C", "C", "C", "C", "C", "C", "C", "C", "C", "C", "C", "C", "C", "C", "C", "C", "C", "C", "C", "C", "C", "C", "C", "C", "C", "C", "C", "C", "C", "C", "C", "C", "C", "C", "C", "C", "C", "C", "C", "C", "C", "C", "C", "C", "C", "C", "C", "C", "C", "C", "C", "C", "C", "C", "C", "C", "C", "C", "C", "C", "C", "C", "C", "C", "C", "C", "C", "C", "C", "C", "C", "C", "C", "C", "C", "C", "C", "C", "C", "C", "C", "C", "C", "C", "C", "C", "C", "C", "C", "C", "C", "C", "C", "C", "C", "C", "C", "C", "C", "C", "C", "C", "C", "C", "C", "C", "C", "C", "C", "C", "C", "C", "C", "C", "C", "C", "C", "C", "C", "C", "C", "C", "C", "C", "C", "C", "C", "C", "C", "C", "C", "C", "C", "C", "C", "C", "C", "C", "C", "C", "C", "C", "C", "O", "O", "O", "O", "O", "O", "O", "O", "O", "Nb", "Nb", "Nb", "Nb", "Nb", "Pt", "Pt", "Nb", "Nb", "Nb", "Pt", "Nb", "Nb", "Nb", "Pt", "Nb", "Nb", "Nb", "Pt", "Nb", "Nb", "Nb", "Pt", "Nb", "Nb", "Nb", "Pt"], "cartesian_positions_angstrom": [[5.773, 0.784, -13.935], [2.372, 3.7, -13.871], [-2.412, 5.639, -13.899], [-0.501, 3.507, -13.236], [2.806, 5.723, -12.182], [1.23, 0.952, -11.974], [0.009, 5.966, -11.436], [3.69, 2.131, -11.399], [-2.581, 4.519, -11.264], [6.342, 1.82, -11.235], [1.299, 3.634, -11.223], [1.242, 0.728, -9.98], [-1.216, 5.102, -9.912], [5.054, 2.892, -9.9], [3.783, 0.746, -9.885], [-0.022, 2.909, -9.88], [1.227, 5.107, -9.876], [2.544, 2.923, -9.851], [3.792, 5.067, -9.844], [6.263, 0.663, -9.784], [1.253, 0.727, -8.573], [-1.254, 5.091, -8.502], [3.771, 0.734, -8.488], [-0.018, 2.903, -8.488], [3.78, 5.085, -8.481], [1.24, 5.092, -8.48], [5.036, 2.899, -8.468], [2.525, 2.907, -8.464], [6.288, 0.716, -8.438], [-2.519, 5.82, -7.998], [2.509, 1.451, -7.984], [-1.262, 3.636, -7.97], [-0.007, 5.82, -7.975], [0.004, 1.45, -7.973], [1.253, 3.632, -7.966], [5.026, 1.452, -7.955], [3.777, 3.636, -7.952], [2.515, 5.8, -7.947], [-2.523, 5.818, -6.436], [2.508, 1.445, -6.425], [-1.26, 3.631, -6.424], [-0.007, 5.816, -6.423], [1.254, 3.629, -6.422], [0.01, 1.45, -6.426], [5.025, 1.453, -6.419], [2.516, 5.804, -6.417], [3.78, 3.628, -6.411], [-1.26, 2.172, -5.913], [2.509, -0.004, -5.914], [1.258, 2.178, -5.909], [-0.0, 4.358, -5.91], [3.77, 2.173, -5.901], [-2.516, 4.362, -5.909], [-0.003, -0.001, -5.911], [5.032, -0.004, -5.905], [2.512, 4.355, -5.902], [6.292, 2.181, -4.372], [3.773, 2.18, -4.367], [2.516, -0.001, -4.372], [1.258, 2.181, -4.368], [-0.004, 4.361, -4.371], [5.034, 0.0, -4.372], [-2.517, 4.365, -4.369], [-0.0, -0.001, -4.372], [2.516, 4.358, -4.368], [5.033, 2.91, -3.858], [3.774, 5.086, -3.86], [6.292, 0.726, -3.86], [-0.004, 2.909, -3.858], [-1.26, 5.087, -3.856], [1.257, 0.723, -3.858], [2.518, 2.909, -3.855], [1.256, 5.087, -3.861], [3.776, 0.726, -3.859], [5.036, 2.907, -2.313], [3.777, 5.088, -2.313], [6.294, 0.727, -2.313], [0.0, 2.907, -2.313], [-1.259, 5.088, -2.313], [1.259, 0.727, -2.313], [2.518, 2.907, -2.313], [1.259, 5.088, -2.313], [3.777, 0.727, -2.313], [-1.259, 3.634, -1.799], [-2.518, 5.814, -1.799], [0.0, 1.454, -1.799], [1.259, 3.634, -1.799], [0.0, 5.814, -1.799], [2.518, 1.454, -1.799], [3.777, 3.634, -1.799], [2.518, 5.814, -1.799], [5.036, 1.454, -1.799], [-1.259, 3.634, -0.257], [-2.518, 5.814, -0.257], [0.0, 1.454, -0.257], [1.259, 3.634, -0.257], [0.0, 5.814, -0.257], [2.518, 1.454, -0.257], [3.777, 3.634, -0.257], [2.518, 5.814, -0.257], [5.036, 1.454, -0.257], [0.0, 4.361, 0.257], [-1.259, 6.541, 0.257], [1.259, 2.18, 0.257], [2.518, 4.361, 0.257], [1.259, 6.541, 0.257], [3.777, 2.18, 0.257], [5.036, 4.361, 0.257], [0.0, 0.0, 0.257], [-1.259, 2.18, 0.257], [0.0, 4.361, 1.799], [-1.259, 6.541, 1.799], [1.259, 2.18, 1.799], [2.518, 4.361, 1.799], [1.259, 6.541, 1.799], [3.777, 2.18, 1.799], [5.036, 4.361, 1.799], [0.0, 0.0, 1.799], [-1.259, 2.18, 1.799], [1.259, 5.088, 2.313], [3.777, 0.727, 2.313], [2.518, 2.907, 2.313], [3.777, 5.088, 2.313], [6.294, 0.727, 2.313], [5.036, 2.907, 2.313], [-1.259, 5.088, 2.313], [1.259, 0.727, 2.313], [0.0, 2.907, 2.313], [1.261, 5.088, 3.861], [3.772, 0.729, 3.856], [2.512, 2.906, 3.857], [3.773, 5.093, 3.861], [6.294, 0.722, 3.861], [5.034, 2.908, 3.855], [-1.264, 5.091, 3.856], [1.259, 0.726, 3.857], [0.005, 2.908, 3.853], [-0.0, 1.456, 4.37], [2.514, 1.455, 4.371], [3.774, 3.635, 4.366], [-0.001, 5.815, 4.372], [2.516, 5.814, 4.371], [5.034, 1.455, 4.363], [-1.258, 3.634, 4.366], [-2.52, 5.816, 4.372], [1.257, 3.636, 4.374], [0.002, 1.454, 5.908], [3.777, 3.633, 5.908], [5.032, 1.461, 5.903], [2.516, 5.818, 5.909], [2.513, 1.452, 5.914], [-2.517, 5.816, 5.91], [-1.265, 3.636, 5.905], [1.259, 3.634, 5.911], [-0.004, 5.816, 5.914], [-0.006, 4.359, 6.421], [0.001, 0.001, 6.417], [6.297, 2.185, 6.414], [-2.52, 4.363, 6.421], [1.256, 6.546, 6.415], [3.775, 2.182, 6.42], [2.517, -0.002, 6.428], [2.521, 4.364, 6.415], [1.254, 2.18, 6.426], [-3.778, 6.541, 7.958], [6.291, 2.183, 7.955], [-0.003, 4.367, 7.963], [5.033, 4.368, 7.961], [3.775, 2.181, 7.958], [5.037, 0.0, 7.957], [2.517, 4.366, 7.955], [1.261, 2.182, 7.964], [-1.262, 6.541, 7.97], [1.257, 5.091, 8.477], [3.775, 5.093, 8.472], [6.297, 0.729, 8.469], [2.517, 2.906, 8.471], [1.256, 0.728, 8.478], [3.775, 0.726, 8.475], [-0.005, 2.911, 8.481], [-1.262, 5.083, 8.492], [5.038, 2.913, 8.464], [1.265, 5.09, 10.005], [3.771, 5.097, 10.006], [2.506, 2.906, 10.0], [6.294, 0.73, 10.002], [5.037, 2.913, 9.996], [1.256, 0.731, 10.018], [-0.003, 2.918, 10.025], [3.775, 0.73, 10.016], [-1.257, 5.085, 10.044], [3.768, 3.632, 10.499], [1.256, 3.642, 10.537], [5.041, 1.461, 10.506], [2.512, 5.818, 10.52], [-2.52, 5.821, 10.543], [2.509, 1.456, 10.537], [-0.001, 1.46, 10.535], [-1.267, 3.63, 10.556], [0.016, 5.809, 10.544], [3.739, 3.619, 11.87], [1.242, 3.624, 11.923], [2.541, 5.84, 11.908], [5.074, 1.471, 11.905], [2.483, 1.455, 11.941], [-2.506, 5.842, 11.961], [-0.0, 1.463, 11.945], [0.062, 5.785, 11.955], [-1.259, 3.637, 11.974], [1.574, 4.912, 13.249], [4.827, 4.307, 13.263], [3.804, 0.78, 13.282], [6.324, 2.112, 13.434], [1.162, 0.768, 13.464], [3.144, 2.826, 14.961], [-0.832, 5.225, 14.979], [0.702, 3.141, 15.607], [3.736, 5.274, 15.71], [4.538, 0.877, 15.857], [6.978, 1.118, 16.493], [2.163, 0.449, 17.054], [1.051, 5.094, 17.274], [-1.957, 3.748, 17.024], [2.958, 3.104, 17.839], [3.998, 5.9, 18.538], [4.883, 0.908, 18.548], [0.067, 2.669, 18.592], [-0.843, 5.348, 19.289], [2.064, 4.755, 20.06], [4.849, 3.17, 19.949], [2.072, 1.513, 19.998], [6.763, 0.995, 20.696], [0.119, 3.708, 21.433], [-2.703, 5.355, 21.468], [3.972, 0.386, 21.398], [2.976, 3.054, 22.298]]}, "structure_relaxed_in_r2scan": {"lattice_angstrom": [[7.553, 0.0, 0.0], [-3.777, 6.541, 0.0], [-0.028, 1.894, 36.574]], "species": ["Nb", "Nb", "Nb", "Pt", "Pt", "Nb", "Nb", "Nb", "Nb", "Nb", "Nb", "O", "O", "O", "O", "O", "O", "O", "O", "O", "C", "C", "C", "C", "C", "C", "C", "C", "C", "C", "C", "C", "C", "C", "C", "C", "C", "C", "C", "C", "C", "C", "C", "C", "C", "C", "C", "C", "C", "C", "C", "C", "C", "C", "C", "C", "C", "C", "C", "C", "C", "C", "C", "C", "C", "C", "C", "C", "C", "C", "C", "C", "C", "C", "C", "C", "C", "C", "C", "C", "C", "C", "C", "C", "C", "C", "C", "C", "C", "C", "C", "C", "C", "C", "C", "C", "C", "C", "C", "C", "C", "C", "C", "C", "C", "C", "C", "C", "C", "C", "C", "C", "C", "C", "C", "C", "C", "C", "C", "C", "C", "C", "C", "C", "C", "C", "C", "C", "C", "C", "C", "C", "C", "C", "C", "C", "C", "C", "C", "C", "C", "C", "C", "C", "C", "C", "C", "C", "C", "C", "C", "C", "C", "C", "C", "C", "C", "C", "C", "C", "C", "C", "C", "C", "C", "C", "C", "C", "C", "C", "C", "C", "C", "C", "C", "C", "C", "C", "C", "C", "C", "C", "C", "C", "C", "C", "C", "C", "C", "C", "C", "C", "C", "C", "C", "C", "C", "C", "C", "C", "O", "O", "O", "O", "O", "O", "O", "O", "O", "Nb", "Nb", "Nb", "Nb", "Nb", "Pt", "Pt", "Nb", "Nb", "Nb", "Pt", "Nb", "Nb", "Nb", "Pt", "Nb", "Nb", "Nb", "Pt", "Nb", "Nb", "Nb", "Pt", "Nb", "Nb", "Nb", "Pt"], "cartesian_positions_angstrom": [[5.73, 0.68, -13.829], [2.32, 3.652, -13.913], [-2.488, 5.59, -13.841], [-0.597, 3.47, -13.241], [2.81, 5.56, -12.148], [1.222, 1.033, -12.019], [0.07, 6.036, -11.465], [3.668, 2.152, -11.443], [-2.495, 4.541, -11.222], [6.284, 1.783, -11.239], [1.161, 3.62, -11.23], [1.253, 0.736, -9.99], [-1.197, 5.127, -9.882], [5.059, 2.902, -9.891], [3.783, 0.771, -9.892], [-0.059, 2.886, -9.849], [1.233, 5.103, -9.87], [2.519, 2.948, -9.878], [3.778, 5.072, -9.849], [6.282, 0.622, -9.779], [1.256, 0.729, -8.582], [-1.245, 5.102, -8.484], [3.776, 0.742, -8.494], [-0.014, 2.901, -8.464], [3.782, 5.085, -8.48], [1.25, 5.093, -8.478], [5.039, 2.91, -8.467], [2.521, 2.919, -8.487], [6.294, 0.712, -8.433], [-2.514, 5.824, -7.993], [2.512, 1.459, -8.0], [-1.26, 3.642, -7.961], [0.002, 5.828, -7.969], [0.006, 1.449, -7.97], [1.255, 3.635, -7.968], [5.033, 1.456, -7.954], [3.78, 3.636, -7.959], [2.518, 5.805, -7.943], [-2.516, 5.821, -6.437], [2.511, 1.452, -6.437], [-1.261, 3.637, -6.421], [-0.001, 5.82, -6.425], [1.257, 3.633, -6.423], [0.008, 1.447, -6.428], [5.033, 1.456, -6.418], [2.517, 5.806, -6.416], [3.778, 3.631, -6.42], [-1.256, 2.18, -5.911], [2.515, 0.002, -5.914], [1.258, 2.178, -5.912], [-0.001, 4.364, -5.911], [3.774, 2.178, -5.911], [-2.518, 4.365, -5.912], [0.002, -0.002, -5.909], [5.035, -0.0, -5.906], [2.517, 4.358, -5.905], [6.295, 2.181, -4.37], [3.774, 2.18, -4.37], [2.517, 0.003, -4.37], [1.26, 2.182, -4.37], [0.001, 4.363, -4.37], [5.034, 0.002, -4.368], [-2.518, 4.364, -4.371], [0.001, 0.0, -4.369], [2.518, 4.359, -4.368], [5.034, 2.909, -3.857], [3.777, 5.088, -3.854], [6.294, 0.728, -3.855], [-0.0, 2.909, -3.857], [-1.259, 5.089, -3.857], [1.258, 0.728, -3.855], [2.518, 2.908, -3.852], [1.259, 5.089, -3.854], [3.775, 0.728, -3.854], [5.036, 2.907, -2.313], [3.777, 5.088, -2.313], [6.294, 0.727, -2.313], [0.0, 2.907, -2.313], [-1.259, 5.088, -2.313], [1.259, 0.727, -2.313], [2.518, 2.907, -2.313], [1.259, 5.088, -2.313], [3.777, 0.727, -2.313], [-1.259, 3.634, -1.799], [-2.518, 5.814, -1.799], [0.0, 1.454, -1.799], [1.259, 3.634, -1.799], [0.0, 5.814, -1.799], [2.518, 1.454, -1.799], [3.777, 3.634, -1.799], [2.518, 5.814, -1.799], [5.036, 1.454, -1.799], [-1.259, 3.634, -0.257], [-2.518, 5.814, -0.257], [0.0, 1.454, -0.257], [1.259, 3.634, -0.257], [0.0, 5.814, -0.257], [2.518, 1.454, -0.257], [3.777, 3.634, -0.257], [2.518, 5.814, -0.257], [5.036, 1.454, -0.257], [0.0, 4.361, 0.257], [-1.259, 6.541, 0.257], [1.259, 2.18, 0.257], [2.518, 4.361, 0.257], [1.259, 6.541, 0.257], [3.777, 2.18, 0.257], [5.036, 4.361, 0.257], [0.0, 0.0, 0.257], [-1.259, 2.18, 0.257], [0.0, 4.361, 1.799], [-1.259, 6.541, 1.799], [1.259, 2.18, 1.799], [2.518, 4.361, 1.799], [1.259, 6.541, 1.799], [3.777, 2.18, 1.799], [5.036, 4.361, 1.799], [0.0, 0.0, 1.799], [-1.259, 2.18, 1.799], [1.259, 5.088, 2.313], [3.777, 0.727, 2.313], [2.518, 2.907, 2.313], [3.777, 5.088, 2.313], [6.294, 0.727, 2.313], [5.036, 2.907, 2.313], [-1.259, 5.088, 2.313], [1.259, 0.727, 2.313], [0.0, 2.907, 2.313], [1.26, 5.091, 3.855], [3.779, 0.73, 3.855], [2.518, 2.909, 3.855], [3.779, 5.087, 3.856], [6.294, 0.727, 3.853], [5.036, 2.908, 3.854], [-1.26, 5.087, 3.855], [1.26, 0.728, 3.856], [0.001, 2.909, 3.854], [-0.0, 1.455, 4.368], [2.519, 1.455, 4.369], [3.778, 3.633, 4.372], [-0.001, 5.817, 4.369], [2.52, 5.816, 4.369], [5.038, 1.456, 4.37], [-1.259, 3.634, 4.37], [-2.517, 5.816, 4.37], [1.259, 3.637, 4.369], [-0.001, 1.454, 5.907], [3.778, 3.634, 5.913], [5.037, 1.453, 5.911], [2.518, 5.815, 5.91], [2.518, 1.455, 5.912], [-2.515, 5.817, 5.911], [-1.258, 3.635, 5.91], [1.26, 3.635, 5.909], [-0.001, 5.816, 5.912], [0.0, 4.362, 6.426], [0.001, 0.002, 6.422], [6.296, 2.182, 6.424], [-2.515, 4.363, 6.424], [1.258, 6.542, 6.426], [3.778, 2.18, 6.425], [2.519, 0.002, 6.43], [2.519, 4.361, 6.426], [1.256, 2.181, 6.424], [-3.776, 6.542, 7.963], [6.295, 2.182, 7.965], [-0.004, 4.361, 7.969], [5.037, 4.361, 7.966], [3.78, 2.177, 7.967], [5.037, -0.001, 7.968], [2.519, 4.358, 7.965], [1.258, 2.182, 7.966], [-1.259, 6.542, 7.977], [1.26, 5.084, 8.477], [3.779, 5.09, 8.474], [6.296, 0.729, 8.48], [2.519, 2.901, 8.478], [1.255, 0.731, 8.484], [3.779, 0.725, 8.489], [-0.003, 2.907, 8.487], [-1.26, 5.086, 8.492], [5.039, 2.907, 8.479], [1.264, 5.082, 10.008], [3.781, 5.091, 10.007], [2.516, 2.9, 10.013], [6.294, 0.73, 10.02], [5.036, 2.906, 10.018], [1.255, 0.731, 10.03], [-0.006, 2.907, 10.034], [3.779, 0.724, 10.04], [-1.257, 5.086, 10.045], [3.772, 3.634, 10.515], [1.258, 3.628, 10.535], [5.04, 1.459, 10.536], [2.522, 5.813, 10.522], [-2.518, 5.826, 10.542], [2.511, 1.448, 10.552], [-0.005, 1.458, 10.553], [-1.267, 3.629, 10.565], [0.022, 5.802, 10.545], [3.754, 3.618, 11.883], [1.274, 3.573, 11.906], [2.558, 5.826, 11.9], [5.05, 1.464, 11.933], [2.488, 1.445, 11.952], [-2.521, 5.864, 11.94], [-0.026, 1.453, 11.955], [0.073, 5.747, 11.945], [-1.264, 3.643, 11.975], [1.594, 4.886, 13.249], [4.829, 4.396, 13.258], [3.801, 0.696, 13.288], [6.344, 2.152, 13.472], [1.126, 0.824, 13.5], [3.432, 2.727, 14.899], [-0.82, 5.11, 14.968], [0.974, 3.136, 15.515], [3.615, 5.217, 15.697], [4.711, 0.692, 15.813], [7.178, 1.15, 16.327], [2.266, 0.353, 17.008], [1.092, 4.948, 17.303], [-1.927, 3.633, 16.926], [3.096, 3.007, 17.761], [4.092, 5.864, 18.509], [5.0, 0.826, 18.504], [0.137, 2.595, 18.508], [-0.828, 5.255, 19.255], [2.17, 4.689, 20.0], [4.924, 3.06, 19.931], [2.124, 1.432, 19.967], [6.83, 0.922, 20.65], [0.262, 3.572, 21.409], [-2.627, 5.226, 21.404], [4.054, 0.316, 21.308], [3.101, 2.946, 22.281]]}}], "notes_on_the_results": {"notes": ["the search could add or remove atoms at the chemical potentials given, as if from a reservoir, and the interface energy includes what that gained; had the two crystals been their only source, with pure elements left over, the same cells would give −3.94 J/m², or less if those elements reacted in turn"]}, "run_times": ["structure search with the learned potential PET-MAD, 2 runs (236 to 254 atoms): 1,965 to 2,062 s each on 16 vCPUs (AMD EPYC).", "r²SCAN relaxation in our DFT code, 2 runs (236 to 254 atoms): 287 to 490 s each on 16 vCPUs (AMD EPYC).", "r²SCAN single point in our DFT code, 2 runs (236 to 254 atoms): 1,028 to 1,044 s each on 16 vCPUs (AMD EPYC, Intel Xeon)."]}